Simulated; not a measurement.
{"formula": "BaCa2LaPd", "space_group": "P4/mmm", "property": "electric field gradients and quadrupole couplings", "method": {"name": "r²SCAN", "program": "our DFT code", "known_error": "In our tests on 74 crystals, 83 quadrupole couplings of various elements lay typically 10% from the measured ones, and within 25% four times in five, though small ones can be far off."}, "notes": ["The gradients are for atoms at rest. Vzz is the tensor's principal value of largest size. A coupling is the size of eQVzz/h, for the isotope's tabulated quadrupole moment Q (Stone, IAEA, INDC(NDS)-0833, 2021).", "The gradient at Pd is what is left of large parts that cancel. In our repeats of gradients over 0.3 × 10²¹ V/m² that passed our other checks, our DFT code's and VASP's sizes differed by over a quarter at 3 of 36 sites of Pd and 12 of 55 of Pt."], "caution": "Some of these results are doubtful; see the notes after them.", "values": {"sites": {"Ba": {"Vzz_1e21_V_per_m2": 1.61, "asymmetry": 0.0, "isotope": "137Ba", "quadrupole_coupling_size_MHz": 9.18, "highest_NQR_line_MHz": 4.59}, "Ca": {"Vzz_1e21_V_per_m2": -4.96, "asymmetry": 0.12, "isotope": "43Ca", "quadrupole_coupling_size_MHz": 4.89, "highest_NQR_line_MHz": 1.05}, "La": {"Vzz_1e21_V_per_m2": -7.8, "asymmetry": 0.0, "Vzz_axis": "along c (towards a neighbouring Pd)", "isotope": "139La", "quadrupole_coupling_size_MHz": 38.9, "highest_NQR_line_MHz": 8.33}, "Pd": {"Vzz_1e21_V_per_m2": 18.2, "asymmetry": 0.0, "isotope": "105Pd", "quadrupole_coupling_size_MHz": 290, "highest_NQR_line_MHz": 87.1}}}, "structure": {"cell": {"a": 5.934, "c": 5.621}, "sites": [["Ba", "1a", 0, 0, 0], ["Ca", "2e", 0, 0.5, 0.5], ["La", "1c", 0.5, 0.5, 0], ["Pd", "1d", 0.5, 0.5, 0.5]], "relaxed_in": "r²SCAN", "starting_structure": "a calculated one from the Alexandria database"}, "ground_state": {"method": "r²SCAN", "program": "our DFT code", "energy_above_hull_meV_per_atom": 38, "magnetic_order": "none"}, "notes_on_the_results": {"notes": ["At Ba, Ca and Pd, a coarser mesh of k-points may change the gradient by up to a quarter, or by 0.04 × 10²¹ V/m² where it is small."]}, "run_times": {"this_property": ["Our DFT code, r²SCAN single point with electric field gradients, 2 runs (5 atoms): 21 s (972 k-points) and 31 s (1,960 k-points) on 4 vCPUs (AMD EPYC)."]}}